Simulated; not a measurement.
{"material": "CuZn(110) on Ti-ended Ti₃AlC₂(0001) (312 MAX structure)", "family": "metal films on conducting carbides and nitrides", "design": {"metal": "CuZn(110)", "substrate": "Ti3AlC2(0001):Ti"}, "interface": "CuZn(110) on Ti-ended Ti₃AlC₂(0001) (312 MAX structure)", "metal_structure": "caesium chloride", "model": "A clean film on a clean face, at 0 K. It is strained to a common cell with at least six of its atoms to a layer, and never to a smaller one or a multiple of that, even where the two lattices match, so it usually meets the face at many different sites. The work of adhesion is the work to part them, or twice the metal's surface energy if that is less. The contact angle follows from it by the Young–Dupré equation.", "method": "r²SCAN+rVV10 with PAW at 450 eV, in the DFT code. The learned potential PET-MAD searched for the face's reconstruction and the film's placing, and DFT relaxed the lowest that it found, with the ceramic's lower half held and the film's outer layers rigid. There is no dipole correction. Each material's crystal and surface energy, and an insulator's band edges, were calculated once beforehand, and aren't among this design's timed runs.", "check_against_measurements": {"summary": "The work of adhesion was compared with published wetting, mostly read at second hand (Samsonov 1980, Xiao 1996, Nicholas 1998, Frage 2002, and others). Nearly all is of liquid drops, whose works were divided by 0.78, the median ratio of the liquids' measured tensions to the calculated surface energies. Only six pairs on these crystals were scored, too few for a verdict. Changes between Ag, Cu, Co and Ni on TiN were 0.89 J/m² off, against 1.68 for predicting none. The one change of substrate was 2.7 J/m² off, against a single doubtful angle for Co on ZrN, so the least change is supported only for a change of metal. On TiN and TiC, Ag, Cu, Co and Sn came out 0.5 to 1.2 J/m² too high. Pairs that reacted in the laboratory or were disputed were left out, though some are allowed here, such as Co on TiC. The angle was not scored, and the height is unchecked. Those six are all on the rock salt structure. Two that were found later, Cu on Mo₂C and Ag on Ti₂SnC, were missed by 0.1 and 0.2 J/m². The second was calculated to wet fully, so its value is just twice silver's surface energy. The other structures are unchecked, as are films of Sb, Bi and compounds.", "properties": {"work of adhesion": {"bar": "missed, with an error in a change of 1.30 J/m² where at most 0.45 was allowed, on 4 independent changes where 8 were needed", "least_change_taken_as_resolved": "1.5 J/m²"}}}, "warnings": ["This face's ending names its highest atoms, or an ionic crystal's highest cation, which needn't make up its whole outer plane.", "The film is perfectly ordered, and none of its elements is let gather at a face. Its contact angle is only formal."], "caution": "Some of these results are doubtful; see the notes after them.", "work_of_adhesion_J_per_m2": 3.23, "work_to_part_J_per_m2": 3.91, "work_to_part_before_sides_relax_J_per_m2": 4.16, "work_to_part_by_PET_MAD_J_per_m2": 3.55, "given_back_as_sides_relax_J_per_m2": {"film": 0.21, "ceramic": 0.04}, "contact_angle_degrees": 0, "metal_surface_energy_J_per_m2": 1.61, "ceramic_surface_energy_mean_of_both_faces_J_per_m2": 2.29, "first_layer_above_highest_ceramic_atom_angstrom": 2.24, "first_layer_to_nearest_ceramic_atom": {"Cu–Ti": {"least_angstrom": 2.55, "mean_angstrom": 2.63, "film_atoms": 7, "film_atoms_near_the_least": 7, "near_means_within_angstrom": 0.35}, "Cu–C": {"least_angstrom": 3.39, "mean_angstrom": 3.51, "film_atoms": 7, "film_atoms_near_the_least": 7, "near_means_within_angstrom": 0.35}, "Cu–Al": {"least_angstrom": 9.16, "mean_angstrom": 9.35, "film_atoms": 7, "film_atoms_near_the_least": 7, "near_means_within_angstrom": 0.35}, "Zn–Ti": {"least_angstrom": 2.62, "mean_angstrom": 2.69, "film_atoms": 7, "film_atoms_near_the_least": 7, "near_means_within_angstrom": 0.35}, "Zn–C": {"least_angstrom": 3.34, "mean_angstrom": 3.49, "film_atoms": 7, "film_atoms_near_the_least": 7, "near_means_within_angstrom": 0.35}, "Zn–Al": {"least_angstrom": 9.21, "mean_angstrom": 9.34, "film_atoms": 7, "film_atoms_near_the_least": 7, "near_means_within_angstrom": 0.35}}, "in_the_top_angstrom_of_a_cell_of_the_bare_face": "1 Ti", "area_angstrom2": 89.4, "film_principal_strains": [0.0679, 0.0015], "angle_as_laid_between_film_shortest_in_plane_bond_and_face_shortest_repeat_degrees": 17.5, "k_mesh": [5, 2, 1], "crystals": ["Ti₃AlC₂ is indexed in P63/mmc, with a = 3.064 Å, c = 18.600 Å, as DFT relaxed it. It started from the Materials Project's entry mp-3747, which PET-MAD relaxed first.", "CuZn is indexed in Pm-3m, with a = 2.906 Å, as DFT relaxed it. It started from the Crystallography Open Database's entry 9008814, which PET-MAD relaxed first."], "structure_relaxed_by_PET_MAD": {"cell_angstrom": [[4.596, -2.653, 0.0], [6.128, 15.921, 0.0], [0.0, 0.0, 35.698]], "elements": ["Ti", "Ti", "Ti", "Ti", "Ti", "Ti", "Ti", "Ti", "Ti", "Ti", "Ti", "C", "C", "C", "C", "C", "C", "C", "C", "C", "C", "C", "Ti", "Ti", "Ti", "Ti", "Ti", "Ti", "Ti", "Ti", "Ti", "Ti", "Ti", "C", "C", "C", "C", "C", "C", "C", "C", "C", "C", "C", "Ti", "Ti", "Ti", "Ti", "Ti", "Ti", "Ti", "Ti", "Ti", "Ti", "Ti", "Al", "Al", "Al", "Al", "Al", "Al", "Al", "Al", "Al", "Al", "Al", "Ti", "Ti", "Ti", "Ti", "Ti", "Ti", "Ti", "Ti", "Ti", "Ti", "Ti", "C", "C", "C", "C", "C", "C", "C", "C", "C", "C", "C", "Ti", "Ti", "Ti", "Ti", "Ti", "Ti", "Ti", "Ti", "Ti", "Ti", "Ti", "C", "C", "C", "C", "C", "C", "C", "C", "C", "C", "C", "Ti", "Ti", "Ti", "Ti", "Ti", "Ti", "Ti", "Ti", "Ti", "Ti", "Ti", "Al", "Al", "Al", "Al", "Al", "Al", "Al", "Al", "Al", "Al", "Al", "Zn", "Zn", "Zn", "Zn", "Zn", "Zn", "Zn", "Cu", "Cu", "Cu", "Cu", "Cu", "Cu", "Cu", "Zn", "Zn", "Zn", "Zn", "Zn", "Zn", "Zn", "Cu", "Cu", "Cu", "Cu", "Cu", "Cu", "Cu", "Zn", "Zn", "Zn", "Zn", "Zn", "Zn", "Zn", "Cu", "Cu", "Cu", "Cu", "Cu", "Cu", "Cu", "Zn", "Zn", "Zn", "Zn", "Zn", "Zn", "Zn", "Cu", "Cu", "Cu", "Cu", "Cu", "Cu", "Cu"], "positions_angstrom": [[4.608, 11.477, 21.83], [7.626, 6.234, 21.825], [6.117, 8.84, 21.807], [6.143, 3.498, 21.77], [4.54, 6.173, 21.801], [4.585, 0.854, 21.807], [3.098, 3.537, 21.805], [3.049, -1.718, 21.786], [1.519, 0.912, 21.784], [7.691, 11.481, 21.805], [6.101, 14.144, 21.804], [6.135, 12.375, 20.755], [4.584, 9.722, 20.74], [7.664, 9.717, 20.751], [3.046, 7.096, 20.739], [6.096, 7.072, 20.743], [6.13, 1.744, 20.729], [4.601, 4.416, 20.716], [4.583, -0.879, 20.702], [3.064, 1.77, 20.729], [9.193, 12.394, 20.742], [1.508, -0.874, 20.734], [7.655, 13.266, 19.438], [6.124, 10.611, 19.444], [9.192, 10.609, 19.445], [4.584, 7.965, 19.445], [7.653, 7.957, 19.45], [3.06, 5.303, 19.426], [6.117, 5.31, 19.436], [1.529, 2.656, 19.423], [4.592, 2.645, 19.425], [-0.01, 0.001, 19.429], [3.051, 0.006, 19.424], [4.591, 11.494, 18.145], [7.652, 6.192, 18.137], [6.122, 8.844, 18.142], [6.124, 3.536, 18.13], [4.588, 6.192, 18.133], [4.59, 0.882, 18.125], [3.061, 3.536, 18.127], [3.054, -1.77, 18.129], [1.524, 0.883, 18.124], [7.656, 11.494, 18.144], [6.121, 14.147, 18.137], [6.122, 12.378, 17.066], [4.59, 9.728, 17.065], [7.654, 9.726, 17.068], [3.057, 7.078, 17.059], [6.12, 7.078, 17.063], [6.123, 1.768, 17.052], [4.592, 4.422, 17.055], [4.587, -0.888, 17.052], [3.058, 1.768, 17.05], [9.183, 12.378, 17.061], [1.522, -0.889, 17.055], [7.653, 13.264, 14.768], [6.124, 10.614, 14.771], [9.186, 10.612, 14.77], [4.592, 7.964, 14.769], [7.656, 7.963, 14.77], [3.061, 5.31, 14.766], [6.124, 5.311, 14.767], [1.527, 2.654, 14.764], [4.592, 2.656, 14.764], [-0.008, -0.002, 14.766], [3.058, -0.001, 14.764], [6.128, 12.383, 12.473], [4.596, 9.729, 12.473], [7.66, 9.729, 12.473], [3.064, 7.076, 12.473], [6.128, 7.076, 12.473], [6.128, 1.769, 12.473], [4.596, 4.422, 12.473], [4.596, -0.884, 12.473], [3.064, 1.769, 12.473], [9.192, 12.383, 12.473], [1.532, -0.884, 12.473], [4.596, 11.498, 11.401], [7.66, 6.191, 11.401], [6.128, 8.845, 11.401], [6.128, 3.538, 11.401], [4.596, 6.191, 11.401], [4.596, 0.884, 11.401], [3.064, 3.538, 11.401], [3.064, -1.769, 11.401], [1.532, 0.884, 11.401], [7.66, 11.498, 11.401], [6.128, 14.152, 11.401], [7.66, 13.267, 10.104], [6.128, 10.614, 10.104], [9.192, 10.614, 10.104], [4.596, 7.96, 10.104], [7.66, 7.96, 10.104], [3.064, 5.307, 10.104], [6.128, 5.307, 10.104], [1.532, 2.653, 10.104], [4.596, 2.653, 10.104], [4.596, -2.653, 10.104], [3.064, -0.0, 10.104], [6.128, 12.383, 8.824], [4.596, 9.729, 8.824], [7.66, 9.729, 8.824], [3.064, 7.076, 8.824], [6.128, 7.076, 8.824], [6.128, 1.769, 8.824], [4.596, 4.422, 8.824], [4.596, -0.884, 8.824], [3.064, 1.769, 8.824], [9.192, 12.383, 8.824], [1.532, -0.884, 8.824], [4.596, 11.498, 7.735], [7.66, 6.191, 7.735], [6.128, 8.845, 7.735], [6.128, 3.538, 7.735], [4.596, 6.191, 7.735], [4.596, 0.884, 7.735], [3.064, 3.538, 7.735], [3.064, -1.769, 7.735], [1.532, 0.884, 7.735], [7.66, 11.498, 7.735], [6.128, 14.152, 7.735], [7.66, 13.267, 5.5], [6.128, 10.614, 5.5], [9.192, 10.614, 5.5], [4.596, 7.96, 5.5], [7.66, 7.96, 5.5], [3.064, 5.307, 5.5], [6.128, 5.307, 5.5], [1.532, 2.653, 5.5], [4.596, 2.653, 5.5], [10.723, 13.267, 5.5], [3.064, -0.0, 5.5], [9.245, 10.442, 24.057], [9.421, 6.99, 24.108], [13.309, 10.314, 24.133], [12.354, 16.4, 24.087], [13.496, 13.388, 24.015], [11.324, 20.338, 24.043], [16.415, 20.221, 24.133], [11.158, 8.758, 24.126], [7.491, 8.666, 24.07], [11.426, 12.01, 24.199], [14.872, 15.473, 24.103], [10.828, 14.45, 24.031], [13.552, 18.564, 23.972], [13.818, 21.023, 24.178], [11.286, 10.345, 26.116], [11.669, 7.329, 26.146], [10.85, 13.341, 26.216], [14.321, 16.943, 26.083], [10.593, 16.315, 26.082], [14.226, 19.7, 26.172], [13.703, 22.877, 26.079], [9.373, 8.697, 26.09], [15.965, 21.527, 26.198], [8.965, 11.644, 26.236], [12.86, 14.861, 26.048], [13.21, 12.038, 26.152], [12.048, 18.372, 25.996], [16.56, 18.467, 26.236], [9.209, 10.142, 28.143], [9.647, 7.109, 28.143], [13.367, 10.521, 28.143], [12.492, 16.586, 28.143], [12.93, 13.553, 28.143], [12.054, 19.618, 28.143], [16.212, 19.997, 28.143], [11.507, 8.815, 28.143], [7.349, 8.436, 28.143], [11.069, 11.847, 28.143], [14.79, 15.259, 28.143], [10.632, 14.88, 28.143], [14.352, 18.291, 28.143], [13.914, 21.324, 28.143], [11.288, 10.331, 30.198], [11.726, 7.299, 30.198], [10.85, 13.364, 30.198], [14.571, 16.775, 30.198], [10.413, 16.396, 30.198], [14.133, 19.808, 30.198], [13.696, 22.84, 30.198], [9.428, 8.625, 30.198], [15.994, 21.513, 30.198], [8.99, 11.658, 30.198], [12.711, 15.069, 30.198], [13.148, 12.037, 30.198], [12.273, 18.102, 30.198], [16.431, 18.481, 30.198]]}, "structure_relaxed_by_DFT": {"cell_angstrom": [[4.596, -2.653, 0.0], [6.128, 15.921, 0.0], [0.0, 0.0, 35.698]], "elements": ["Ti", "Ti", "Ti", "Ti", "Ti", "Ti", "Ti", "Ti", "Ti", "Ti", "Ti", "C", "C", "C", "C", "C", "C", "C", "C", "C", "C", "C", "Ti", "Ti", "Ti", "Ti", "Ti", "Ti", "Ti", "Ti", "Ti", "Ti", "Ti", "C", "C", "C", "C", "C", "C", "C", "C", "C", "C", "C", "Ti", "Ti", "Ti", "Ti", "Ti", "Ti", "Ti", "Ti", "Ti", "Ti", "Ti", "Al", "Al", "Al", "Al", "Al", "Al", "Al", "Al", "Al", "Al", "Al", "Ti", "Ti", "Ti", "Ti", "Ti", "Ti", "Ti", "Ti", "Ti", "Ti", "Ti", "C", "C", "C", "C", "C", "C", "C", "C", "C", "C", "C", "Ti", "Ti", "Ti", "Ti", "Ti", "Ti", "Ti", "Ti", "Ti", "Ti", "Ti", "C", "C", "C", "C", "C", "C", "C", "C", "C", "C", "C", "Ti", "Ti", "Ti", "Ti", "Ti", "Ti", "Ti", "Ti", "Ti", "Ti", "Ti", "Al", "Al", "Al", "Al", "Al", "Al", "Al", "Al", "Al", "Al", "Al", "Zn", "Zn", "Zn", "Zn", "Zn", "Zn", "Zn", "Cu", "Cu", "Cu", "Cu", "Cu", "Cu", "Cu", "Zn", "Zn", "Zn", "Zn", "Zn", "Zn", "Zn", "Cu", "Cu", "Cu", "Cu", "Cu", "Cu", "Cu", "Zn", "Zn", "Zn", "Zn", "Zn", "Zn", "Zn", "Cu", "Cu", "Cu", "Cu", "Cu", "Cu", "Cu", "Zn", "Zn", "Zn", "Zn", "Zn", "Zn", "Zn", "Cu", "Cu", "Cu", "Cu", "Cu", "Cu", "Cu"], "positions_angstrom": [[4.599, 11.482, 21.802], [7.629, 6.253, 21.808], [6.116, 8.847, 21.782], [6.146, 3.496, 21.761], [4.54, 6.173, 21.777], [4.598, 0.859, 21.794], [3.105, 3.54, 21.787], [3.07, -1.724, 21.771], [1.534, 0.912, 21.779], [7.697, 11.484, 21.792], [6.109, 14.136, 21.797], [6.141, 12.375, 20.734], [4.583, 9.732, 20.71], [7.659, 9.728, 20.723], [3.048, 7.097, 20.725], [6.099, 7.081, 20.719], [6.137, 1.752, 20.706], [4.605, 4.417, 20.696], [4.6, -0.88, 20.69], [3.074, 1.768, 20.709], [9.202, 12.392, 20.723], [1.522, -0.875, 20.723], [7.66, 13.269, 19.429], [6.128, 10.616, 19.428], [9.196, 10.609, 19.424], [4.58, 7.967, 19.427], [7.651, 7.968, 19.424], [3.063, 5.303, 19.405], [6.123, 5.313, 19.425], [1.538, 2.654, 19.414], [4.6, 2.645, 19.415], [0.003, 0.0, 19.425], [3.064, 0.006, 19.41], [4.594, 11.501, 18.141], [7.653, 6.198, 18.132], [6.122, 8.85, 18.136], [6.129, 3.54, 18.125], [4.591, 6.196, 18.13], [4.598, 0.883, 18.123], [3.067, 3.539, 18.125], [3.063, -1.768, 18.13], [1.533, 0.884, 18.124], [7.661, 11.499, 18.141], [6.128, 14.15, 18.136], [6.128, 12.381, 17.06], [4.593, 9.735, 17.059], [7.658, 9.732, 17.059], [3.062, 7.083, 17.053], [6.123, 7.082, 17.058], [6.128, 1.769, 17.047], [4.598, 4.425, 17.05], [4.596, -0.886, 17.049], [3.065, 1.772, 17.047], [9.191, 12.381, 17.06], [1.53, -0.887, 17.054], [7.659, 13.264, 14.767], [6.128, 10.614, 14.768], [9.192, 10.613, 14.768], [4.596, 7.964, 14.766], [7.659, 7.963, 14.767], [3.064, 5.31, 14.764], [6.128, 5.312, 14.765], [1.531, 2.654, 14.763], [4.596, 2.656, 14.763], [-0.002, -0.003, 14.765], [3.062, -0.001, 14.764], [6.128, 12.383, 12.473], [4.596, 9.729, 12.473], [7.66, 9.729, 12.473], [3.064, 7.076, 12.473], [6.128, 7.076, 12.473], [6.128, 1.769, 12.473], [4.596, 4.422, 12.473], [4.596, -0.884, 12.473], [3.064, 1.769, 12.473], [9.192, 12.383, 12.473], [1.532, -0.884, 12.473], [4.596, 11.498, 11.401], [7.66, 6.191, 11.401], [6.128, 8.845, 11.401], [6.128, 3.538, 11.401], [4.596, 6.191, 11.401], [4.596, 0.884, 11.401], [3.064, 3.538, 11.401], [3.064, -1.769, 11.401], [1.532, 0.884, 11.401], [7.66, 11.498, 11.401], [6.128, 14.152, 11.401], [7.66, 13.267, 10.104], [6.128, 10.614, 10.104], [9.192, 10.614, 10.104], [4.596, 7.96, 10.104], [7.66, 7.96, 10.104], [3.064, 5.307, 10.104], [6.128, 5.307, 10.104], [1.532, 2.653, 10.104], [4.596, 2.653, 10.104], [4.596, -2.653, 10.104], [3.064, 0.0, 10.104], [6.128, 12.383, 8.824], [4.596, 9.729, 8.824], [7.66, 9.729, 8.824], [3.064, 7.076, 8.824], [6.128, 7.076, 8.824], [6.128, 1.769, 8.824], [4.596, 4.422, 8.824], [4.596, -0.884, 8.824], [3.064, 1.769, 8.824], [9.192, 12.383, 8.824], [1.532, -0.884, 8.824], [4.596, 11.498, 7.735], [7.66, 6.191, 7.735], [6.128, 8.845, 7.735], [6.128, 3.538, 7.735], [4.596, 6.191, 7.735], [4.596, 0.884, 7.735], [3.064, 3.538, 7.735], [3.064, -1.769, 7.735], [1.532, 0.884, 7.735], [7.66, 11.498, 7.735], [6.128, 14.152, 7.735], [7.66, 13.267, 5.5], [6.128, 10.614, 5.5], [9.192, 10.614, 5.5], [4.596, 7.96, 5.5], [7.66, 7.96, 5.5], [3.064, 5.307, 5.5], [6.128, 5.307, 5.5], [1.532, 2.653, 5.5], [4.596, 2.653, 5.5], [10.723, 13.267, 5.5], [3.064, -0.0, 5.5], [9.247, 10.428, 24.018], [9.389, 6.962, 24.046], [13.307, 10.303, 24.103], [12.355, 16.417, 24.051], [13.535, 13.383, 23.97], [11.278, 20.335, 24.0], [16.383, 20.238, 24.088], [11.129, 8.705, 24.08], [7.494, 8.636, 24.034], [11.465, 12.055, 24.162], [14.857, 15.473, 24.069], [10.846, 14.477, 24.027], [13.562, 18.562, 23.923], [13.753, 21.007, 24.139], [11.284, 10.34, 26.035], [11.684, 7.325, 26.087], [10.833, 13.332, 26.173], [14.3, 16.934, 26.035], [10.583, 16.334, 26.032], [14.253, 19.702, 26.113], [13.707, 22.859, 26.026], [9.37, 8.683, 26.033], [15.993, 21.546, 26.149], [8.963, 11.634, 26.179], [12.834, 14.849, 25.973], [13.217, 12.03, 26.093], [12.044, 18.394, 25.927], [16.551, 18.463, 26.175], [9.211, 10.141, 28.071], [9.648, 7.109, 28.071], [13.369, 10.52, 28.071], [12.493, 16.585, 28.071], [12.931, 13.553, 28.071], [12.056, 19.618, 28.071], [16.214, 19.997, 28.071], [11.508, 8.814, 28.071], [7.35, 8.435, 28.071], [11.071, 11.847, 28.071], [14.791, 15.258, 28.071], [10.633, 14.879, 28.071], [14.354, 18.291, 28.071], [13.916, 21.324, 28.071], [11.29, 10.331, 30.126], [11.727, 7.298, 30.126], [10.852, 13.363, 30.126], [14.572, 16.775, 30.126], [10.414, 16.396, 30.126], [14.135, 19.807, 30.126], [13.697, 22.84, 30.126], [9.43, 8.625, 30.126], [15.995, 21.513, 30.126], [8.992, 11.657, 30.126], [12.712, 15.069, 30.126], [13.15, 12.036, 30.126], [12.274, 18.102, 30.126], [16.433, 18.48, 30.126]]}, "work_of_adhesion_is_capped": "The calculated work to part is larger than the metal's own work of cohesion, so the work of adhesion is the latter. The work to part is the interface's, and a margin of under about 0.1 J/m² doesn't settle which would break first.", "notes_on_the_results": {"known_limit": "The work to part is the strained film's, while the metal's surface energy is the unstrained one. The contact angle, the cap on the work of adhesion and any interface energy therefore mix the two, and may be biased where the strain changes the film's area by over 5%, as it does in this cell. The size of that bias wasn't calculated. "}, "run_times": ["search of a film's placings with PET-MAD (188 atoms): 104 s on 16 vCPUs (Intel Xeon).", "r²SCAN+rVV10 relaxation of a slab, 5 runs (56 to 188 atoms): 169 to 605 s each on 16 vCPUs (AMD EPYC, Intel Xeon)."]}